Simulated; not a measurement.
{"formula": "EuAu5", "space_group": "P6/mmm", "property": "Mössbauer parameters", "of": {"nucleus": "151Eu"}, "method": {"name": "r²SCAN", "program": "dft", "known_error": "In our tests its isomer shifts missed 26 measured ones by 1.3 mm/s on average, of a range of 14."}, "notes": ["The parameters are for atoms at rest. Velocities are for the γ ray of 21.54 keV. The coupling is eQVzz, for the ground level's tabulated quadrupole moment Q of +903 mb (Stone, IAEA, INDC(NDS)-0833, 2021).", "The isomer shift is against EuF₃, from the density at the nucleus by a straight line that is fitted to the measured shifts of 26 sites. It spreads the shifts of Eu(II) about half as widely again as they are measured. For Eu(III) it has held only in oxides and a fluoride. Beside Cl and Br, r²SCAN left that ion partly divalent, and its shift 4 mm/s too low. We haven't compared this nucleus's calculated couplings with measured ones.", "Spin–orbit coupling is left out, which can move the gradients at and beside Eu and Au. In our tests it moved some heavy elements' by next to nothing, and Bi's in Bi₂Se₃ by over half.", "The gradients are those of the magnetic state, whose order, uneven filling of the orbitals or slight distortion can give a site a gradient or an asymmetry that the structure's symmetry forbids.", "In a metal, Eu that is really trivalent or of intermediate valence can come out too nearly divalent, with a shift that is several mm/s too low.", "The remaining notes are on the crystal's structure and ground state.", "r²SCAN puts Eu's filled 4f levels too high, which narrows the gap of a compound of divalent Eu or closes it, and its volume can be 5% too small.", "r²SCAN can choose the wrong magnetic order in a metal."], "caution": "The crystal's structure or ground state is in some doubt; see the notes after the results.", "values": {"sites": {"Eu": {"isomer_shift_mm_per_s": -10.4, "quadrupole_coupling_mm_per_s": 15.04, "Vzz_1e21_V_per_m2": 12.0, "asymmetry": 0, "Vzz_axis": "along c"}}}, "structure": {"cell": {"a": 5.6, "c": 4.642}, "sites": [["Eu", "1a", 0, 0, 0], ["Au", "2c", "1/3", "2/3", 0], ["Au", "3g", 0.5, 0, 0.5]], "relaxed_in": "r²SCAN", "starting_structure": "a measured one from the Crystallography Open Database"}, "ground_state": {"method": "r²SCAN", "program": "dft", "energy_above_hull_meV_per_atom": 4, "magnetic_order": "ferromagnetic"}, "notes_on_the_results": {"notes": ["No hyperfine field is given, since in our tests at Eu and Gd its contact part was 3 to 8 times the whole measured field.", "The remaining notes are on the crystal's structure and ground state.", "Spin–orbit coupling takes the ground state's density of states at the Fermi level from 0.41 to 0.57 per eV per atom. So large a change may come from a sharp peak, and is then unreliable."]}, "run_times": {"this_property": ["r²SCAN single point with electric field gradients, 2 runs (6 atoms, spin-polarised): 23 s (2,016 k-points) and 47 s (4,050 k-points) on 16 vCPUs (AMD EPYC)."]}}